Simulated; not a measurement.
{"formula": "SrBiO3", "space_group": "R-3", "property": "electric field gradients and quadrupole couplings", "method": {"name": "r²SCAN", "program": "dft", "known_error": "In our tests on 74 crystals, 83 quadrupole couplings of various elements lay typically 10% from the measured ones, and within 25% four times in five, though small ones can be far off."}, "notes": ["The gradients are for atoms at rest. Vzz is the tensor's principal value of largest size. A coupling is the size of eQVzz/h, for the isotope's tabulated quadrupole moment Q (Stone, IAEA, INDC(NDS)-0833, 2021, and for Bi arXiv:2503.19488). A site's number counts its element's sites in the structure's order. The gradients are calculated with harder PAW data than usual, which can change the gradients at elements other than Bi by about a tenth.", "Spin–orbit coupling is left out, which can move the gradients at and beside Bi. In our tests it moved some heavy elements' by next to nothing, and Bi's in Bi₂Se₃ by over half."], "structure": {"cell": {"a": 6.104, "c": 14.571}, "sites": [["Sr", "6c", 0, 0, 0.2382], ["Bi", "3a", 0, 0, 0], ["Bi", "3b", 0, 0, 0.5], ["O", "18f", 0.0258, 0.4198, 0.7513]], "relaxed_in": "r²SCAN", "starting_structure": "a guess, made by putting other elements into another crystal's structure, and relaxing or resizing it with learned potentials"}, "values": {"sites": {"Sr": {"Vzz_1e21_V_per_m2": 7.84, "asymmetry": 0.0, "isotope": "87Sr", "quadrupole_coupling_size_MHz": 57.8, "highest_NQR_line_MHz": 9.64}, "Bi1": {"Vzz_1e21_V_per_m2": -2.68, "asymmetry": 0.0, "Vzz_axis": "along c", "isotope": "209Bi", "quadrupole_coupling_size_MHz": 27.3, "highest_NQR_line_MHz": 4.55}, "Bi2": {"Vzz_1e21_V_per_m2": 4.95, "asymmetry": 0.0, "Vzz_axis": "along c", "isotope": "209Bi", "quadrupole_coupling_size_MHz": 50.5, "highest_NQR_line_MHz": 8.41}, "O": {"Vzz_1e21_V_per_m2": 10.2, "asymmetry": 0.1, "isotope": "17O", "quadrupole_coupling_size_MHz": 6.34, "highest_NQR_line_MHz": 1.9}}}, "ground_state": {"method": "r²SCAN", "program": "dft", "energy_above_hull_meV_per_atom": 23, "magnetic_order": "none"}, "notes_on_the_results": {"notes": ["By Löwdin's projections, Bi1's p orbital along the axis of Vzz holds 0.57 electrons, and the two across it 0.56 each on average; Bi2's p orbital along the axis of Vzz holds 0.53 electrons, and the two across it 0.52 each on average. These counts move charge from anions to cations, so they compare only between sites with like neighbours, and to about 0.03 electron. In our tests an imbalance of under 0.2 electron followed the gradient poorly.", "The remaining notes are on the crystal's structure and ground state.", "The crystal lies 23 meV per atom above another structure of this formula, a measured one (COD 1008815) in space group P2_1/c.", "At its size, the gap in r²SCAN is typically 20 to 40% too narrow, by our tests, and can be under half the real one."]}, "run_times": {"this_property": ["r²SCAN single point with electric field gradients (10 atoms, 6×6×6 k-mesh, 800 eV cutoff): 16 s on 4 vCPUs (AMD EPYC).", "r²SCAN single point (10 atoms, 6×6×6 k-mesh): 9 s on 4 vCPUs (AMD EPYC).", "Together these used 1.7 vCPU-minutes."]}}